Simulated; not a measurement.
{"formula": "WCo2Ni", "space_group": "I4/mmm", "property": "magnetic ground state among collinear orders", "method": {"name": "r²SCAN", "program": "dft", "known_error": "On metals of V to Ni other than oxides and halides in our tests, it told rightly whether a magnet has a net moment or is an antiferromagnet in 82 of 96, made strong magnets' net moments 14% too large on average, and gave moments to 13 of 22 that have no magnetic order. Its competing phases and elements may have used any of our builds. Put on one zero, their energies agreed within 0.13 meV per atom in nine of ten, but about one magnetic run in fifty ended in another state."}, "notes": ["The moments are spins alone, and a site's is that within a sphere whose radius is about 0.4 of its atom's shortest bond.", "The values with spin–orbit coupling rest on a further run, with no atom moved and the spins started along c. All the others leave it out.", "r²SCAN puts the magnetic metals Cr, Fe and Co too low in energy beside many of their compounds, so one that has been made can seem unstable, most of all where that element is among its competing phases.", "Plain r²SCAN's moments in the antiferromagnetic metals that we tested were about right where the measured ones are large, but 1 to 2 μB too high where those are about 2 μB or less. Plain r²SCAN also gives moments, small or large, to many metals that have no magnetic order."], "caution": "Some of these results are doubtful; see the notes after them.", "structure": {"cell": {"a": 3.66, "c": 6.975}, "sites": [["W", "2a", 0, 0, 0], ["Co", "4d", 0, 0.5, 0.25], ["Ni", "2b", 0, 0, 0.5]], "relaxed_in": "r²SCAN", "starting_structure": "a calculated one from the Alexandria database"}, "values": {"magnetic_order": "antiferromagnetic", "kind_of_order_is_decided_in_this_method": true, "net_moment_μB_per_formula_unit": 0.0, "site_moments_μB": {"Co": [1.13, -1.13]}, "with_spin_orbit": {"sizes_of_spin_moments_μB": {"Co": 1.1}}, "without_it_on_the_same_k_points": {"sizes_of_spin_moments_μB": {"Co": 1.13}}, "list_of_orders": [{"order": "the ground state's order (spins opposed in all of the Co–Co pairs at 2.56 Å and all at 3.49 Å)", "energy_meV_per_magnetic_atom": -11.4}, {"order": "spins opposed in half of the Co–Co pairs at 2.56 Å and none at 3.49 Å (0.8 μB on Co)", "energy_meV_per_magnetic_atom": -1.9}, {"order": "parallel spins (0.5 μB on Co and 0.3 μB on Ni)", "energy_meV_per_magnetic_atom": 0}, {"order": "spins opposed in half of the Co–Co pairs at 2.56 Å and half at 3.49 Å (0.8 μB on Co)", "energy_meV_per_magnetic_atom": 3.0}]}, "ground_state": {"method": "r²SCAN", "program": "dft", "energy_above_hull_meV_per_atom": 126}, "notes_on_the_results": {"notes": ["By their coarse meshes of k-points, the list's energies can be several meV off.", "Spins are opposed in all of the Co–Co pairs at 2.59 Å and in all at 3.49 Å. The spins form alternating (101) layers, 1.6 Å apart.", "This is the lowest state found from 11 collinear starts. The list's distances and energies, per Co, are from rougher runs with fewer k-points, on the structure relaxed from parallel spins. With the two compared states relaxed and with the full k-points, this state lies 18.0 meV per Co below parallel spins. The list leaves out further states, from +3.0 up."]}}